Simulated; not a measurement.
{"formula": "SrMgGe", "space_group": "P4/nmm", "property": "electric field gradients and quadrupole couplings", "method": {"name": "r²SCAN", "program": "dft", "known_error": "In our tests on 74 crystals, 83 quadrupole couplings of various elements lay typically 10% from the measured ones, and within 25% four times in five, though small ones can be far off."}, "notes": ["The gradients are for atoms at rest. Vzz is the tensor's principal value of largest size. A coupling is the size of eQVzz/h, for the isotope's tabulated quadrupole moment Q (Stone, IAEA, INDC(NDS)-0833, 2021)."], "caution": "Some of these results are doubtful; see the notes after them.", "values": {"sites": {"Sr": {"Vzz_1e21_V_per_m2": 2.48, "asymmetry": 0.0, "isotope": "87Sr", "quadrupole_coupling_size_MHz": 18.3, "highest_NQR_line_MHz": 3.04}, "Mg": {"Vzz_1e21_V_per_m2": -0.04}, "Ge": {"Vzz_1e21_V_per_m2": 3.58, "asymmetry": 0.0, "isotope": "73Ge", "quadrupole_coupling_size_MHz": 17.0, "highest_NQR_line_MHz": 2.83}}}, "structure": {"origin_choice": 2, "cell": {"a": 4.555, "c": 7.567}, "sites": [["Sr", "2c", 0.25, 0.25, 0.3406], ["Mg", "2a", 0.75, 0.25, 0], ["Ge", "2c", 0.25, 0.25, 0.7806]], "relaxed_in": "r²SCAN", "starting_structure": "a calculated one from the Open Quantum Materials Database"}, "ground_state": {"method": "r²SCAN", "program": "dft", "energy_above_hull_meV_per_atom": 0, "magnetic_order": "none"}, "notes_on_the_results": {"notes": ["At Sr and Ge, a coarser mesh of k-points may change the gradient by up to a quarter, or by 0.04 × 10²¹ V/m² where it is small.", "At Mg the asymmetry comes out as 0.00, with Vzz along c, and 25Mg's coupling and highest NQR line as 0.168 and 0.051 MHz. Only Vzz is given as a value, and it shows only that the gradient is near zero, since in a metal so small a one may be mostly the k-mesh's noise.", "The remaining notes are on the crystal's structure and ground state.", "The ground state's bands, in r²SCAN, touch or overlap only slightly, and that functional can close a real gap."]}, "run_times": {"this_property": ["r²SCAN single point with electric field gradients (6 atoms, 2,592 k-points): 11 s on 16 vCPUs (AMD EPYC).", "r²SCAN single point with electric field gradients (6 atoms, 1,210 k-points): 15 s on 4 vCPUs (AMD EPYC).", "Together these used 3.9 vCPU-minutes."]}}